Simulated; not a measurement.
{"formula": "Ba8IrZn2", "space_group": "C2/m", "property": "Mössbauer parameters", "of": {"nucleus": "193Ir"}, "method": {"name": "r²SCAN+rVV10", "program": "dft", "known_error": "In our tests its isomer shifts missed 7 measured ones by 0.12 mm/s on average, of a range of 2.5, but none was in an alloy."}, "notes": ["The parameters are for atoms at rest. They are calculated with harder PAW data than usual. Velocities are for the γ ray of 73 keV.", "The hyperfine field rests on the calculated magnetic order, leaves out its orbital and dipolar parts, which can be as large, and isn't given as a value. It has hardly been tested at this nucleus, and may be several times off.", "The isomer shift is against Ir metal, from the density at the nucleus by a straight line that is fitted to the measured shifts of 7 sites. So few sites make the known error itself unsure, and five of them are complex ions, which we calculated in salts of our own choice. We have compared this nucleus's splitting with measurement in only one oxide, where they agreed.", "Spin–orbit coupling is left out, which can move the gradients at and beside Ir. In our tests it moved some heavy elements' by next to nothing, and Bi's in Bi₂Se₃ by over half.", "The remaining notes are on the crystal's structure and ground state.", "r²SCAN+rVV10 can give a metal moments that are too large, or that the real one lacks, and can choose the wrong order."], "caution": "Some of these results are doubtful; see the notes after them.", "values": {"sites": {"Ir": {"isomer_shift_mm_per_s": 3.39, "quadrupole_splitting_mm_per_s": null, "contact_hyperfine_field_T": null}}}, "structure": {"cell": {"a": 15.277, "b": 8.43, "c": 8.503, "beta": 90.53}, "sites": [["Ba", "4i", 0.1917, 0, 0.1031], ["Ba", "4i", 0.2947, 0, 0.5948], ["Ba", "8j", 0.037, 0.2482, 0.7591], ["Ir", "2a", 0, 0, 0], ["Zn", "4i", 0.0869, 0, 0.4612]], "relaxed_in": "r²SCAN+rVV10", "starting_structure": "a calculated one from the Alexandria database"}, "ground_state": {"method": "r²SCAN+rVV10", "program": "dft", "energy_above_hull_meV_per_atom": 67, "magnetic_order": "ferromagnetic", "kind_of_order_is_decided_in_this_method": false}, "notes_on_the_results": {"notes": ["At Ir the quadrupole splitting comes out as 0.84 mm/s in size. That isn't given as a value, since a coarser mesh of k-points changes it by 0.24 mm/s.", "At Ir the calculation gives a contact hyperfine field of −25.8 T, counted as positive along the crystal's net spin moment.", "The remaining notes are on the crystal's structure and ground state.", "The magnetic order is undecided, since a rougher run with opposed spins, which are slight within the atomic spheres, ended near or below parallel spins and wasn't followed up."]}, "run_times": {"this_property": ["r²SCAN+rVV10 single point with electric field gradients, 2 runs (11 atoms, spin-polarised, 800 eV cutoff): 16 min (180 k-points) and 36 min (360 k-points) on 32 vCPUs (Intel Xeon).", "r²SCAN+rVV10 single point with electric field gradients, with its SCF unconverged, 2 runs (11 atoms, 180 k-points, spin-polarised, 800 eV cutoff): 14 to 24 min each on 16 vCPUs (AMD EPYC).", "Together these used 38 vCPU-hours."]}}